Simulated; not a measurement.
{"material": "Zr₂Ga on H-terminated diamond(001)", "family": "contacts to diamond", "design": {"semiconductor": "diamond", "face": "(001)", "contact": "Zr2Ga", "termination": "H"}, "name": "Zr₂Ga on H-terminated diamond(001)", "semiconductor": "diamond", "semiconductor_face": "(001)", "contact": "Zr2Ga", "contact_structure": "relaxed from COD 1524521", "contact_space_group": "I4/mcm", "spin": "none, so any magnetic order is left out", "terminating_element": "H", "segregated_element": null, "method": "Periodic cells of alternating semiconductor and contact, each with two interfaces and its own orientation of the contact, which takes the strain. The learned potential PET-MAD chose each cell's endings and arrangement. Our DFT code then relaxed all but the semiconductor's middle in r²SCAN (PAW, 480 eV). A barrier joins r²SCAN's Fermi level to the bulk's HSE06 band edges through the electrostatic potential in that middle, with spin–orbit coupling in the valence edge. It and the interface energy are means of the cell's two interfaces. The interface energy is against the bulk semiconductor and the strained contact, whose strain energy is the learned potential's, at the chemical potentials given, which are in the middle of any range that is left free, and against the pure element for any added atoms. That with no reservoir has each cell at the potentials that favour it least, of those that the two crystals allow. A relaxation has settled once its forces are under 0.12 eV/Å and the next step promises under 0.03 eV, or once they are under 0.35 eV/Å and two steps have gained under 0.03 eV.", "check_against_measurements": {"summary": "This method failed its comparison with measurements on such contacts. Against published hole barriers of 38 contacts on bare or terminated diamond, it was 0.62 eV off (root mean square), and 0.31 eV too high on average. The difference between two contacts or terminations was 0.66 eV off, which ties with the 0.67 eV of predicting none. Compounds and interface energies are unchecked. That comparison came before terminated faces were made to keep their order, and a rerun of most of those cases was no better. The calculated gap is 5.30 eV, against a measured 5.47 (as quoted by Baumann and Nemanich, Journal of Applied Physics 83, 2072, 1998). So these values are this method's, and aren't known to be a real contact's.", "properties": {}}, "notes": ["every interface is clean and at 0 K; the search lets the outer 3 to 4 Å of each crystal mix, which for a reactive metal can take up most or all of the contact, as that may be only 11 Å thick", "the search is short and can miss the lowest arrangement, and the barriers have no image lowering or band bending", "the k-mesh is shifted to leave out the zone's centre, so states at a band's very edge aren't sampled; a negative barrier means that the Fermi level lies in the band, and its size is rough", "VASP supplied the band edges' small steps from the k-mesh to the true extrema, and the spin–orbit shift", "each face has one terminating atom for each of its outer atoms, and the search favoured arrangements that keep that layer on it under the contact"], "caution": "Some of these results are doubtful; see the notes after them.", "electron_barrier_eV": 4.78, "hole_barrier_eV": 0.52, "hse06_band_gap_eV": 5.3, "interface_energy_J_per_m2": 2.05, "interface_energy_with_no_reservoir_J_per_m2": 2.18, "values_are": "means over the cells", "cells_without_a_result": 0, "barrier_standard_error_eV": 0.12, "barrier_standard_error_is": "from these cells' scatter", "chemical_potentials_against_the_elements_eV": {"C": 0.0, "Zr": -0.4, "Ga": -0.81}, "cells": [{"contact_face": "(211)", "contact_strains_percent": [6.8, 2.1], "area_angstrom2": 50.7, "formula": "C176H16Ga10Zr20", "electron_barrier_eV": 4.66, "hole_barrier_eV": 0.64, "interface_energy_J_per_m2": 1.89, "k_mesh": [6, 4, 1], "largest_force_eV_per_angstrom": 0.22, "relaxation_settled": true, "thickest_mixed_layer_angstrom": 0.0, "contact_atoms": 30, "contact_atoms_over_3.6_angstrom_from_the_semiconductors": 30, "structure_from_the_learned_potential": {"lattice_angstrom": [[-2.518, 5.035, 0.0], [-7.553, -5.035, 0.0], [3.712, 1.656, 37.029]], "species": ["Zr", "Zr", "Ga", "Ga", "Zr", "Zr", "Zr", "Zr", "Ga", "H", "H", "H", "H", "H", "H", "H", "H", "C", "C", "C", "C", "C", "C", "C", "C", "C", "C", "C", "C", "C", "C", "C", "C", "C", "C", "C", "C", "C", "C", "C", "C", "C", "C", "C", "C", "C", "C", "C", "C", "C", "C", "C", "C", "C", "C", "C", "C", "C", "C", "C", "C", "C", "C", "C", "C", "C", "C", "C", "C", "C", "C", "C", "C", "C", "C", "C", "C", "C", "C", "C", "C", "C", "C", "C", "C", "C", "C", "C", "C", "C", "C", "C", "C", "C", "C", "C", "C", "C", "C", "C", "C", "C", "C", "C", "C", "C", "C", "C", "C", "C", "C", "C", "C", "C", "C", "C", "C", "C", "C", "C", "C", "C", "C", "C", "C", "C", "C", "C", "C", "C", "C", "C", "C", "C", "C", "C", "C", "C", "C", "C", "C", "C", "C", "C", "C", "C", "C", "C", "C", "C", "C", "C", "C", "C", "C", "C", "C", "C", "C", "C", "C", "C", "C", "C", "C", "C", "C", "C", "C", "C", "C", "C", "C", "C", "C", "C", "C", "C", "C", "C", "C", "C", "C", "C", "C", "C", "C", "C", "C", "C", "C", "C", "C", "H", "H", "H", "H", "H", "H", "H", "H", "Ga", "Zr", "Zr", "Zr", "Zr", "Ga", "Ga", "Zr", "Zr", "Zr", "Zr", "Ga", "Ga", "Zr", "Zr", "Zr", "Zr", "Ga", "Ga", "Zr", "Zr"], "cartesian_positions_angstrom": [[-4.447, 2.081, -16.262], [-1.07, 0.606, -15.996], [-6.061, -0.325, -15.76], [-8.648, 0.093, -14.276], [-3.537, -0.73, -14.275], [-2.704, 2.784, -13.951], [-6.936, -2.255, -13.896], [-6.062, 1.364, -13.634], [-1.116, 0.489, -13.217], [-2.506, 1.279, -10.724], [-5.02, 1.275, -10.726], [-7.56, -3.751, -10.719], [-7.569, 1.27, -10.718], [-2.518, 3.772, -10.722], [-2.508, -1.264, -10.718], [-7.552, -1.278, -10.724], [-5.034, -1.28, -10.725], [-2.517, 1.714, -9.72], [-7.549, -1.709, -9.714], [-7.555, -3.321, -9.713], [-5.032, 3.334, -9.714], [-5.036, -3.324, -9.713], [-2.514, 3.33, -9.719], [-5.035, 1.721, -9.717], [-5.032, -1.71, -9.716], [-6.292, 1.354, -8.907], [-1.261, 1.359, -8.904], [-8.81, -1.35, -8.905], [-6.296, -3.681, -8.904], [-3.775, 1.359, -8.908], [-6.29, -1.351, -8.905], [-3.773, 3.688, -8.906], [-3.773, -1.35, -8.904], [-6.291, 0.002, -8.094], [-8.811, 0.002, -8.094], [-1.26, 0.006, -8.096], [-3.775, 0.005, -8.098], [-8.81, -2.514, -7.917], [-6.29, -2.516, -7.915], [-6.294, 2.52, -7.916], [-3.776, 2.523, -7.916], [-0.001, 0.003, -7.17], [-7.55, -0.0, -7.17], [-5.032, 0.0, -7.167], [-2.519, 0.002, -7.17], [-2.516, 2.52, -7.068], [-5.033, -2.517, -7.064], [-5.035, 2.522, -7.065], [-7.552, -2.517, -7.067], [-5.034, 1.246, -6.226], [-7.55, -1.244, -6.227], [-5.033, -1.245, -6.224], [-7.553, -3.789, -6.224], [-2.516, 1.246, -6.228], [-2.518, 3.793, -6.228], [-7.552, 1.245, -6.225], [-2.518, -1.239, -6.226], [-3.775, 1.25, -5.338], [-6.292, 1.248, -5.338], [-6.293, -1.242, -5.338], [-6.294, -3.788, -5.335], [-8.811, -1.244, -5.342], [-3.774, -1.24, -5.336], [-1.259, 1.248, -5.333], [-3.777, 3.793, -5.338], [-6.294, -2.512, -4.454], [-3.775, -2.515, -4.456], [-3.776, 0.006, -4.445], [-1.259, 2.524, -4.453], [-6.294, 0.003, -4.446], [-3.777, 2.52, -4.455], [-8.813, -0.0, -4.446], [-1.259, 0.002, -4.443], [-2.518, 0.0, -3.561], [-2.518, 2.518, -3.561], [-10.071, 0.0, -3.561], [-7.553, -2.518, -3.561], [-7.553, 0.0, -3.561], [-5.036, -2.518, -3.561], [-5.036, 0.0, -3.561], [-5.036, 2.518, -3.561], [-2.518, 1.259, -2.67], [-2.518, 3.777, -2.67], [-7.553, -3.777, -2.67], [-7.553, -1.259, -2.67], [-7.553, 1.259, -2.67], [-5.036, -1.259, -2.67], [-5.036, 1.259, -2.67], [-2.518, -1.259, -2.67], [-3.777, 3.777, -1.78], [-1.259, 1.259, -1.78], [-8.812, -1.259, -1.78], [-6.294, -3.777, -1.78], [-6.294, -1.259, -1.78], [-6.294, 1.259, -1.78], [-3.777, -1.259, -1.78], [-3.777, 1.259, -1.78], [-1.259, 0.0, -0.89], [-1.259, 2.518, -0.89], [-8.812, 0.0, -0.89], [-6.294, -2.518, -0.89], [-6.294, 0.0, -0.89], [-6.294, 2.518, -0.89], [-3.777, 0.0, -0.89], [-3.777, 2.518, -0.89], [-2.518, 2.518, 0.0], [-10.071, 0.0, 0.0], [-7.553, -2.518, 0.0], [-7.553, 0.0, 0.0], [-5.036, -2.518, 0.0], [-5.036, 0.0, 0.0], [-5.036, 2.518, 0.0], [-2.518, 0.0, 0.0], [-2.518, 3.777, 0.89], [-7.553, -3.777, 0.89], [-7.553, -1.259, 0.89], [-7.553, 1.259, 0.89], [-5.036, -1.259, 0.89], [-5.036, 1.259, 0.89], [-2.518, -1.259, 0.89], [-2.518, 1.259, 0.89], [-1.259, 1.259, 1.78], [-8.812, -1.259, 1.78], [-6.294, -3.777, 1.78], [-6.294, -1.259, 1.78], [-6.294, 1.259, 1.78], [-3.777, -1.259, 1.78], [-3.777, 1.259, 1.78], [-3.777, 3.777, 1.78], [-8.812, -2.518, 2.67], [-8.812, 0.0, 2.67], [-6.294, -2.518, 2.67], [-6.294, 0.0, 2.67], [-6.294, 2.518, 2.67], [-3.777, 0.0, 2.67], [-3.777, 2.518, 2.67], [-1.259, 0.0, 2.67], [-10.071, 0.0, 3.561], [-7.553, -2.518, 3.561], [-7.553, 0.0, 3.561], [-5.036, -2.518, 3.561], [-5.036, 0.0, 3.561], [-5.036, 2.518, 3.561], [-2.518, 0.0, 3.561], [-2.518, 2.518, 3.561], [-7.556, 1.245, 4.449], [-5.035, 1.245, 4.449], [-2.517, -1.245, 4.449], [-2.518, 1.246, 4.449], [-5.038, -1.247, 4.448], [-2.516, 3.791, 4.449], [-7.555, -1.246, 4.45], [-7.557, -3.788, 4.448], [-1.26, 1.245, 5.341], [-3.777, 3.792, 5.335], [-6.297, -3.791, 5.338], [-3.778, -1.247, 5.333], [-6.294, 1.242, 5.334], [-6.296, -1.245, 5.335], [-8.813, -1.244, 5.338], [-3.777, 1.249, 5.336], [-3.777, 2.52, 6.174], [-8.814, -2.518, 6.177], [-6.292, -2.517, 6.173], [-6.294, 2.515, 6.17], [-1.261, 0.0, 6.28], [-6.296, -0.003, 6.277], [-3.775, 0.002, 6.273], [-8.815, 0.0, 6.277], [-5.037, 2.515, 7.026], [-2.519, 2.516, 7.025], [-7.552, -2.521, 7.021], [-5.034, -2.516, 7.022], [-5.034, 0.003, 7.2], [-2.519, -0.001, 7.205], [-0.0, 0.001, 7.202], [-7.557, 0.004, 7.199], [-5.036, 1.352, 8.015], [-2.523, -1.354, 8.012], [-2.512, 1.353, 8.016], [-2.518, 3.686, 8.012], [-7.552, -1.352, 8.004], [-7.556, 1.356, 8.015], [-5.04, -1.351, 8.007], [-7.554, -3.684, 8.017], [-3.775, 1.707, 8.828], [-8.811, -1.72, 8.814], [-6.298, -3.321, 8.822], [-6.294, 1.708, 8.824], [-3.776, 3.323, 8.811], [-6.295, -1.707, 8.822], [-3.783, -1.714, 8.816], [-1.258, 1.703, 8.83], [-3.778, 1.267, 9.833], [-8.805, -1.276, 9.817], [-6.288, -1.28, 9.83], [-6.297, 1.278, 9.833], [-3.794, -1.29, 9.824], [-1.256, 1.264, 9.835], [-6.294, -3.757, 9.83], [-3.778, 3.769, 9.815], [-4.969, -1.323, 12.332], [-2.515, 2.827, 12.754], [-6.674, -3.631, 13.021], [-5.89, 1.407, 13.086], [-2.537, -0.106, 13.408], [-7.487, -0.945, 13.393], [-2.514, 4.514, 14.88], [-4.984, -1.452, 15.114], [-4.126, 2.112, 15.387], [-8.408, -2.869, 15.524], [-7.502, 0.688, 15.838], [-2.444, -0.222, 16.191], [-4.97, 0.24, 17.444], [-2.425, 4.373, 17.686], [-6.581, -2.132, 17.947], [-3.305, -2.094, 18.211], [-2.447, 1.473, 18.466], [-7.441, 0.568, 18.703], [-7.453, -4.0, 19.96], [-4.922, 0.121, 20.317], [-4.005, 3.677, 20.634]]}, "structure_relaxed_in_r2scan": {"lattice_angstrom": [[-2.518, 5.035, 0.0], [-7.553, -5.035, 0.0], [3.613, 1.728, 37.179]], "species": ["Zr", "Zr", "Ga", "Ga", "Zr", "Zr", "Zr", "Zr", "Ga", "H", "H", "H", "H", "H", "H", "H", "H", "C", "C", "C", "C", "C", "C", "C", "C", "C", "C", "C", "C", "C", "C", "C", "C", "C", "C", "C", "C", "C", "C", "C", "C", "C", "C", "C", "C", "C", "C", "C", "C", "C", "C", "C", "C", "C", "C", "C", "C", "C", "C", "C", "C", "C", "C", "C", "C", "C", "C", "C", "C", "C", "C", "C", "C", "C", "C", "C", "C", "C", "C", "C", "C", "C", "C", "C", "C", "C", "C", "C", "C", "C", "C", "C", "C", "C", "C", "C", "C", "C", "C", "C", "C", "C", "C", "C", "C", "C", "C", "C", "C", "C", "C", "C", "C", "C", "C", "C", "C", "C", "C", "C", "C", "C", "C", "C", "C", "C", "C", "C", "C", "C", "C", "C", "C", "C", "C", "C", "C", "C", "C", "C", "C", "C", "C", "C", "C", "C", "C", "C", "C", "C", "C", "C", "C", "C", "C", "C", "C", "C", "C", "C", "C", "C", "C", "C", "C", "C", "C", "C", "C", "C", "C", "C", "C", "C", "C", "C", "C", "C", "C", "C", "C", "C", "C", "C", "C", "C", "C", "C", "C", "C", "C", "C", "C", "H", "H", "H", "H", "H", "H", "H", "H", "Ga", "Zr", "Zr", "Zr", "Zr", "Ga", "Ga", "Zr", "Zr", "Zr", "Zr", "Ga", "Ga", "Zr", "Zr", "Zr", "Zr", "Ga", "Ga", "Zr", "Zr"], "cartesian_positions_angstrom": [[-4.452, 2.079, -16.368], [-1.137, 0.538, -16.133], [-6.026, -0.318, -15.904], [-8.681, 0.127, -14.352], [-3.548, -0.663, -14.424], [-2.738, 2.854, -14.127], [-6.917, -2.152, -14.038], [-6.15, 1.382, -13.753], [-1.084, 0.62, -13.409], [-2.515, 1.279, -10.73], [-5.027, 1.27, -10.73], [-7.557, -3.756, -10.723], [-7.56, 1.273, -10.728], [-2.513, 3.756, -10.728], [-2.512, -1.28, -10.724], [-7.562, -1.277, -10.728], [-5.034, -1.281, -10.726], [-2.518, 1.706, -9.722], [-7.554, -1.707, -9.719], [-7.554, -3.328, -9.716], [-5.033, 3.327, -9.716], [-5.035, -3.328, -9.718], [-2.517, 3.326, -9.72], [-5.034, 1.707, -9.719], [-5.036, -1.707, -9.716], [-6.293, 1.349, -8.913], [-1.261, 1.35, -8.909], [-8.813, -1.348, -8.91], [-6.295, -3.685, -8.91], [-3.774, 1.35, -8.911], [-6.296, -1.348, -8.911], [-3.773, 3.687, -8.909], [-3.775, -1.349, -8.909], [-6.294, 0.001, -8.104], [-8.81, 0.001, -8.104], [-1.259, 0.001, -8.102], [-3.778, 0.001, -8.104], [-8.812, -2.517, -7.917], [-6.294, -2.517, -7.918], [-6.293, 2.517, -7.918], [-3.777, 2.518, -7.918], [0.002, -0.001, -7.177], [-7.552, 0.001, -7.176], [-5.036, -0.0, -7.177], [-2.519, 0.001, -7.177], [-2.518, 2.518, -7.067], [-5.035, -2.516, -7.068], [-5.035, 2.518, -7.067], [-7.552, -2.517, -7.067], [-5.036, 1.244, -6.23], [-7.552, -1.243, -6.23], [-5.036, -1.244, -6.23], [-7.553, -3.791, -6.232], [-2.517, 1.245, -6.23], [-2.518, 3.792, -6.23], [-7.552, 1.246, -6.231], [-2.517, -1.243, -6.231], [-3.777, 1.244, -5.341], [-6.294, 1.244, -5.34], [-6.294, -1.244, -5.339], [-6.294, -3.791, -5.342], [-8.812, -1.245, -5.341], [-3.776, -1.243, -5.341], [-1.258, 1.244, -5.341], [-3.776, 3.792, -5.34], [-6.294, -2.518, -4.456], [-3.777, -2.517, -4.456], [-3.777, 0.0, -4.445], [-1.259, 2.517, -4.456], [-6.294, 0.001, -4.444], [-3.777, 2.518, -4.456], [-8.812, 0.0, -4.446], [-1.259, 0.001, -4.445], [-2.518, 0.0, -3.561], [-2.518, 2.518, -3.561], [-10.071, 0.0, -3.561], [-7.553, -2.518, -3.561], [-7.553, 0.0, -3.561], [-5.036, -2.518, -3.561], [-5.036, 0.0, -3.561], [-5.036, 2.518, -3.561], [-2.518, 1.259, -2.67], [-2.518, 3.777, -2.67], [-7.553, -3.777, -2.67], [-7.553, -1.259, -2.67], [-7.553, 1.259, -2.67], [-5.036, -1.259, -2.67], [-5.036, 1.259, -2.67], [-2.518, -1.259, -2.67], [-3.777, 3.777, -1.78], [-1.259, 1.259, -1.78], [-8.812, -1.259, -1.78], [-6.294, -3.777, -1.78], [-6.294, -1.259, -1.78], [-6.294, 1.259, -1.78], [-3.777, -1.259, -1.78], [-3.777, 1.259, -1.78], [-1.259, 0.0, -0.89], [-1.259, 2.518, -0.89], [-8.812, 0.0, -0.89], [-6.294, -2.518, -0.89], [-6.294, 0.0, -0.89], [-6.294, 2.518, -0.89], [-3.777, 0.0, -0.89], [-3.777, 2.518, -0.89], [-2.518, 2.518, 0.0], [-10.071, 0.0, 0.0], [-7.553, -2.518, 0.0], [-7.553, 0.0, 0.0], [-5.036, -2.518, 0.0], [-5.036, 0.0, 0.0], [-5.036, 2.518, 0.0], [-2.518, 0.0, 0.0], [-2.518, 3.777, 0.89], [-7.553, -3.777, 0.89], [-7.553, -1.259, 0.89], [-7.553, 1.259, 0.89], [-5.036, -1.259, 0.89], [-5.036, 1.259, 0.89], [-2.518, -1.259, 0.89], [-2.518, 1.259, 0.89], [-1.259, 1.259, 1.78], [-8.812, -1.259, 1.78], [-6.294, -3.777, 1.78], [-6.294, -1.259, 1.78], [-6.294, 1.259, 1.78], [-3.777, -1.259, 1.78], [-3.777, 1.259, 1.78], [-3.777, 3.777, 1.78], [-8.812, -2.518, 2.67], [-8.812, 0.0, 2.67], [-6.294, -2.518, 2.67], [-6.294, 0.0, 2.67], [-6.294, 2.518, 2.67], [-3.777, 0.0, 2.67], [-3.777, 2.518, 2.67], [-1.259, 0.0, 2.67], [-10.071, 0.0, 3.561], [-7.553, -2.518, 3.561], [-7.553, 0.0, 3.561], [-5.036, -2.518, 3.561], [-5.036, 0.0, 3.561], [-5.036, 2.518, 3.561], [-2.518, 0.0, 3.561], [-2.518, 2.518, 3.561], [-7.554, 1.245, 4.45], [-5.035, 1.245, 4.451], [-2.517, -1.245, 4.451], [-2.517, 1.245, 4.451], [-5.037, -1.245, 4.452], [-2.516, 3.79, 4.451], [-7.554, -1.245, 4.45], [-7.554, -3.791, 4.451], [-1.259, 1.244, 5.341], [-3.776, 3.79, 5.34], [-6.294, -3.789, 5.341], [-3.777, -1.245, 5.34], [-6.295, 1.245, 5.339], [-6.297, -1.245, 5.341], [-8.811, -1.245, 5.342], [-3.775, 1.245, 5.34], [-3.777, 2.518, 6.177], [-8.813, -2.518, 6.178], [-6.295, -2.517, 6.178], [-6.295, 2.518, 6.176], [-1.259, -0.001, 6.287], [-6.292, 0.001, 6.287], [-3.777, 0.0, 6.285], [-8.815, 0.001, 6.288], [-5.035, 2.517, 7.027], [-2.518, 2.516, 7.029], [-7.555, -2.517, 7.03], [-5.036, -2.518, 7.027], [-5.034, 0.0, 7.214], [-2.518, 0.001, 7.213], [-0.002, 0.0, 7.216], [-7.553, 0.002, 7.212], [-5.036, 1.35, 8.022], [-2.519, -1.349, 8.019], [-2.514, 1.348, 8.024], [-2.517, 3.686, 8.02], [-7.55, -1.346, 8.018], [-7.556, 1.349, 8.021], [-5.037, -1.35, 8.017], [-7.553, -3.686, 8.023], [-3.775, 1.706, 8.828], [-8.81, -1.709, 8.826], [-6.296, -3.328, 8.834], [-6.296, 1.71, 8.828], [-3.777, 3.329, 8.828], [-6.295, -1.708, 8.829], [-3.778, -1.707, 8.826], [-1.257, 1.705, 8.836], [-3.78, 1.271, 9.835], [-8.803, -1.274, 9.834], [-6.296, -1.283, 9.836], [-6.3, 1.284, 9.838], [-3.778, -1.28, 9.833], [-1.255, 1.269, 9.845], [-6.289, -3.755, 9.845], [-3.782, 3.764, 9.837], [-4.935, -1.478, 12.483], [-2.381, 2.793, 12.821], [-6.653, -3.743, 13.111], [-5.801, 1.322, 13.198], [-2.462, -0.197, 13.495], [-7.408, -0.987, 13.422], [-2.506, 4.49, 14.976], [-4.879, -1.406, 15.204], [-4.079, 2.09, 15.437], [-8.395, -2.865, 15.628], [-7.47, 0.659, 15.889], [-2.397, -0.238, 16.268], [-4.994, 0.268, 17.509], [-2.391, 4.425, 17.76], [-6.61, -2.098, 17.973], [-3.348, -2.077, 18.276], [-2.534, 1.466, 18.491], [-7.483, 0.592, 18.739], [-7.561, -3.938, 19.98], [-5.005, 0.202, 20.361], [-4.082, 3.728, 20.622]]}}, {"contact_face": "(001)", "contact_strains_percent": [6.2, 6.2], "area_angstrom2": 50.7, "formula": "C184H16Ga12Zr20", "electron_barrier_eV": 4.9, "hole_barrier_eV": 0.4, "interface_energy_J_per_m2": 2.21, "k_mesh": [4, 4, 1], "largest_force_eV_per_angstrom": 0.268, "relaxation_settled": true, "thickest_mixed_layer_angstrom": 0.0, "contact_atoms": 32, "contact_atoms_over_3.6_angstrom_from_the_semiconductors": 32, "structure_from_the_learned_potential": {"lattice_angstrom": [[5.035, 5.035, 0.0], [-5.035, 5.035, 0.0], [2.81, -0.172, 39.556]], "species": ["Ga", "Ga", "Zr", "Zr", "Zr", "Zr", "Ga", "Ga", "H", "H", "H", "H", "H", "H", "H", "H", "C", "C", "C", "C", "C", "C", "C", "C", "C", "C", "C", "C", "C", "C", "C", "C", "C", "C", "C", "C", "C", "C", "C", "C", "C", "C", "C", "C", "C", "C", "C", "C", "C", "C", "C", "C", "C", "C", "C", "C", "C", "C", "C", "C", "C", "C", "C", "C", "C", "C", "C", "C", "C", "C", "C", "C", "C", "C", "C", "C", "C", "C", "C", "C", "C", "C", "C", "C", "C", "C", "C", "C", "C", "C", "C", "C", "C", "C", "C", "C", "C", "C", "C", "C", "C", "C", "C", "C", "C", "C", "C", "C", "C", "C", "C", "C", "C", "C", "C", "C", "C", "C", "C", "C", "C", "C", "C", "C", "C", "C", "C", "C", "C", "C", "C", "C", "C", "C", "C", "C", "C", "C", "C", "C", "C", "C", "C", "C", "C", "C", "C", "C", "C", "C", "C", "C", "C", "C", "C", "C", "C", "C", "C", "C", "C", "C", "C", "C", "C", "C", "C", "C", "C", "C", "C", "C", "C", "C", "C", "C", "C", "C", "C", "C", "C", "C", "C", "C", "C", "C", "C", "C", "C", "C", "C", "C", "C", "C", "C", "C", "C", "C", "C", "C", "H", "H", "H", "H", "H", "H", "H", "H", "Ga", "Ga", "Zr", "Zr", "Zr", "Zr", "Ga", "Ga", "Zr", "Zr", "Zr", "Zr", "Ga", "Ga", "Zr", "Zr", "Zr", "Zr", "Ga", "Ga", "Zr", "Zr", "Zr", "Zr"], "cartesian_positions_angstrom": [[-0.233, 7.578, -15.943], [-0.237, 2.54, -15.927], [-2.756, 6.672, -14.644], [0.677, 5.057, -14.642], [3.904, 5.057, -14.637], [-2.756, 3.44, -14.64], [-0.234, 7.563, -13.422], [-0.231, 2.547, -13.41], [-2.513, 6.267, -10.723], [2.517, 3.789, -10.717], [-0.005, 1.239, -10.721], [-2.498, 3.792, -10.718], [2.508, 6.293, -10.71], [0.0, 6.276, -10.716], [0.011, 3.798, -10.715], [0.001, 8.84, -10.714], [2.52, 4.23, -9.717], [-2.516, 5.842, -9.714], [-0.003, 0.81, -9.715], [-0.003, 5.842, -9.712], [-2.516, 4.223, -9.712], [-0.002, 4.222, -9.707], [2.517, 5.85, -9.71], [-0.004, 9.267, -9.707], [-3.779, 6.201, -8.903], [-3.78, 3.871, -8.902], [1.254, 6.198, -8.903], [-1.261, 6.198, -8.896], [1.264, 3.872, -8.901], [3.776, 6.199, -8.898], [-1.263, 3.867, -8.897], [3.775, 3.873, -8.9], [-1.263, 2.515, -8.087], [1.259, 2.518, -8.087], [1.261, 7.552, -8.091], [-1.259, 7.555, -8.091], [-3.772, 5.037, -7.914], [1.255, 5.035, -7.908], [3.775, 5.035, -7.909], [-1.26, 5.032, -7.908], [-2.519, 2.518, -7.164], [2.518, 2.518, -7.167], [-0.0, 7.551, -7.165], [-0.003, 2.518, -7.162], [2.516, 5.038, -7.063], [0.001, 0.0, -7.068], [-2.518, 5.037, -7.062], [-0.002, 5.034, -7.053], [2.515, 6.31, -6.223], [-2.521, 3.762, -6.227], [0.001, 1.269, -6.223], [2.508, 3.762, -6.225], [-0.0, 6.31, -6.223], [-0.008, 3.761, -6.219], [0.0, 8.799, -6.225], [-2.508, 6.311, -6.224], [-1.265, 3.759, -5.337], [-1.258, 1.272, -5.335], [-1.263, 8.797, -5.337], [1.249, 3.761, -5.336], [1.256, 6.31, -5.333], [1.263, 1.272, -5.335], [-1.251, 6.308, -5.336], [1.259, 8.795, -5.336], [1.257, 5.031, -4.452], [-1.26, 5.036, -4.459], [3.778, 5.034, -4.452], [-3.775, 5.034, -4.45], [-1.26, 2.517, -4.442], [1.261, 7.554, -4.438], [1.259, 2.519, -4.44], [-1.256, 7.549, -4.444], [0.0, 0.0, -3.561], [0.0, 2.518, -3.561], [-2.518, 2.518, -3.561], [-2.518, 5.036, -3.561], [2.518, 2.518, -3.561], [2.518, 5.036, -3.561], [0.0, 5.036, -3.561], [0.0, 7.553, -3.561], [0.0, 1.259, -2.67], [0.0, 3.777, -2.67], [-2.518, 3.777, -2.67], [-2.518, 6.294, -2.67], [2.518, 3.777, -2.67], [2.518, 6.294, -2.67], [0.0, 6.294, -2.67], [0.0, 8.812, -2.67], [-3.777, 3.777, -1.78], [1.259, 1.259, -1.78], [-1.259, 1.259, -1.78], [-1.259, 3.777, -1.78], [-1.259, 6.294, -1.78], [3.777, 3.777, -1.78], [1.259, 3.777, -1.78], [1.259, 6.294, -1.78], [-3.777, 5.036, -0.89], [1.259, 2.518, -0.89], [-1.259, 2.518, -0.89], [-1.259, 5.036, -0.89], [-1.259, 7.553, -0.89], [3.777, 5.036, -0.89], [1.259, 5.036, -0.89], [1.259, 7.553, -0.89], [-2.518, 2.518, 0.0], [-2.518, 5.036, 0.0], [0.0, 0.0, 0.0], [0.0, 2.518, 0.0], [0.0, 5.036, 0.0], [0.0, 7.553, 0.0], [2.518, 2.518, 0.0], [2.518, 5.036, 0.0], [-2.518, 3.777, 0.89], [-2.518, 6.294, 0.89], [0.0, 1.259, 0.89], [0.0, 3.777, 0.89], [0.0, 6.294, 0.89], [0.0, 8.812, 0.89], [2.518, 3.777, 0.89], [2.518, 6.294, 0.89], [-1.259, 1.259, 1.78], [-1.259, 3.777, 1.78], [-3.777, 3.777, 1.78], [1.259, 1.259, 1.78], [1.259, 3.777, 1.78], [1.259, 6.294, 1.78], [-1.259, 6.294, 1.78], [3.777, 3.777, 1.78], [-1.259, 2.518, 2.67], [-1.259, 5.036, 2.67], [-3.777, 5.036, 2.67], [1.259, 2.518, 2.67], [1.259, 5.036, 2.67], [1.259, 7.553, 2.67], [-1.259, 7.553, 2.67], [3.777, 5.036, 2.67], [0.0, 0.0, 3.561], [0.0, 2.518, 3.561], [-2.518, 2.518, 3.561], [-2.518, 5.036, 3.561], [2.518, 2.518, 3.561], [2.518, 5.036, 3.561], [0.0, 5.036, 3.561], [0.0, 7.553, 3.561], [2.52, 3.776, 4.444], [-2.521, 3.774, 4.441], [2.516, 6.294, 4.438], [-2.517, 6.295, 4.445], [0.005, 1.262, 4.457], [0.004, 6.291, 4.455], [0.002, 8.815, 4.453], [0.003, 3.776, 4.456], [-3.758, 6.296, 5.341], [1.276, 3.78, 5.34], [3.76, 6.294, 5.338], [1.277, 6.294, 5.339], [-3.762, 3.777, 5.34], [-1.276, 3.78, 5.336], [3.765, 3.777, 5.34], [-1.272, 6.296, 5.34], [1.275, 5.037, 6.23], [-1.28, 2.521, 6.23], [-1.274, 5.035, 6.232], [1.274, 2.52, 6.231], [-3.76, 5.038, 6.231], [-1.273, 7.555, 6.232], [1.277, 7.552, 6.228], [3.76, 5.036, 6.234], [0.001, 5.035, 7.062], [-0.004, 2.518, 7.067], [-0.0, 0.001, 7.066], [0.002, 7.556, 7.066], [-2.516, 7.556, 7.173], [2.515, 5.037, 7.173], [-2.522, 2.523, 7.172], [-2.516, 5.042, 7.175], [-0.0, 6.294, 7.913], [0.001, 8.815, 7.918], [-0.002, 1.258, 7.918], [-0.001, 3.78, 7.914], [-2.52, 6.3, 8.097], [2.514, 3.78, 8.1], [-2.518, 3.781, 8.097], [2.513, 6.298, 8.096], [-1.165, 3.782, 8.904], [1.162, 1.264, 8.908], [1.16, 3.78, 8.907], [-1.164, 8.818, 8.907], [-1.163, 6.297, 8.906], [-1.169, 1.26, 8.906], [1.162, 8.816, 8.909], [1.159, 6.297, 8.908], [0.807, 5.037, 9.717], [-0.805, 7.558, 9.713], [0.808, 7.556, 9.718], [0.804, 2.524, 9.72], [4.223, 5.039, 9.72], [-0.81, 5.037, 9.719], [-0.815, 2.521, 9.713], [-4.23, 5.04, 9.723], [3.793, 5.037, 10.727], [-1.246, 5.046, 10.722], [-1.251, 2.523, 10.716], [1.25, 5.046, 10.715], [-1.225, 7.556, 10.722], [1.236, 2.538, 10.724], [1.236, 7.559, 10.723], [-3.798, 5.034, 10.729], [-2.458, 7.416, 13.473], [-2.483, 2.354, 13.46], [3.486, 4.892, 14.699], [0.043, 3.275, 14.685], [0.047, 6.502, 14.701], [-3.358, 4.889, 14.698], [2.567, 2.378, 15.994], [-2.458, 2.376, 15.98], [1.591, 4.901, 17.191], [-1.474, 4.883, 17.192], [0.062, 8.39, 17.192], [0.048, 1.388, 17.189], [-2.459, 2.373, 18.506], [-2.46, 7.408, 18.522], [-3.426, 4.884, 19.806], [3.548, 4.887, 19.806], [0.05, 3.341, 19.805], [0.059, 6.438, 19.805], [-2.46, 7.407, 21.105], [-2.457, 2.368, 21.089], [1.596, 4.88, 22.412], [-1.474, 4.892, 22.411], [0.047, 8.386, 22.411], [0.064, 1.384, 22.412]]}, "structure_relaxed_in_r2scan": {"lattice_angstrom": [[5.035, 5.035, 0.0], [-5.035, 5.035, 0.0], [2.807, -0.163, 39.537]], "species": ["Ga", "Ga", "Zr", "Zr", "Zr", "Zr", "Ga", "Ga", "H", "H", "H", "H", "H", "H", "H", "H", "C", "C", "C", "C", "C", "C", "C", "C", "C", "C", "C", "C", "C", "C", "C", "C", "C", "C", "C", "C", "C", "C", "C", "C", "C", "C", "C", "C", "C", "C", "C", "C", "C", "C", "C", "C", "C", "C", "C", "C", "C", "C", "C", "C", "C", "C", "C", "C", "C", "C", "C", "C", "C", "C", "C", "C", "C", "C", "C", "C", "C", "C", "C", "C", "C", "C", "C", "C", "C", "C", "C", "C", "C", "C", "C", "C", "C", "C", "C", "C", "C", "C", "C", "C", "C", "C", "C", "C", "C", "C", "C", "C", "C", "C", "C", "C", "C", "C", "C", "C", "C", "C", "C", "C", "C", "C", "C", "C", "C", "C", "C", "C", "C", "C", "C", "C", "C", "C", "C", "C", "C", "C", "C", "C", "C", "C", "C", "C", "C", "C", "C", "C", "C", "C", "C", "C", "C", "C", "C", "C", "C", "C", "C", "C", "C", "C", "C", "C", "C", "C", "C", "C", "C", "C", "C", "C", "C", "C", "C", "C", "C", "C", "C", "C", "C", "C", "C", "C", "C", "C", "C", "C", "C", "C", "C", "C", "C", "C", "C", "C", "C", "C", "C", "C", "H", "H", "H", "H", "H", "H", "H", "H", "Ga", "Ga", "Zr", "Zr", "Zr", "Zr", "Ga", "Ga", "Zr", "Zr", "Zr", "Zr", "Ga", "Ga", "Zr", "Zr", "Zr", "Zr", "Ga", "Ga", "Zr", "Zr", "Zr", "Zr"], "cartesian_positions_angstrom": [[-0.231, 7.57, -15.998], [-0.229, 2.54, -16.001], [-2.749, 6.717, -14.751], [0.658, 5.066, -14.754], [3.92, 5.058, -14.776], [-2.755, 3.381, -14.741], [-0.265, 7.599, -13.484], [-0.222, 2.524, -13.491], [-2.509, 6.28, -10.736], [2.519, 3.799, -10.731], [-0.002, 1.236, -10.734], [-2.51, 3.8, -10.728], [2.519, 6.277, -10.735], [0.002, 6.274, -10.74], [0.004, 3.799, -10.731], [-0.002, 8.837, -10.732], [2.522, 4.227, -9.725], [-2.514, 5.85, -9.73], [0.003, 0.811, -9.726], [0.005, 5.847, -9.732], [-2.52, 4.229, -9.721], [0.006, 4.227, -9.724], [2.517, 5.849, -9.729], [0.003, 9.261, -9.723], [-3.773, 6.201, -8.916], [-3.777, 3.869, -8.909], [1.259, 6.204, -8.915], [-1.254, 6.207, -8.922], [1.263, 3.87, -8.912], [3.778, 6.205, -8.92], [-1.255, 3.868, -8.918], [3.779, 3.867, -8.914], [-1.256, 2.517, -8.108], [1.263, 2.516, -8.11], [1.261, 7.553, -8.105], [-1.261, 7.554, -8.106], [-3.772, 5.037, -7.917], [1.259, 5.039, -7.918], [3.777, 5.039, -7.925], [-1.256, 5.038, -7.923], [-2.515, 2.519, -7.177], [2.517, 2.517, -7.176], [-0.001, 7.551, -7.18], [0.004, 2.519, -7.181], [2.521, 5.035, -7.068], [0.0, -0.002, -7.071], [-2.512, 5.037, -7.066], [-0.0, 5.034, -7.066], [2.52, 6.31, -6.232], [-2.518, 3.763, -6.232], [-0.003, 1.273, -6.236], [2.523, 3.761, -6.23], [0.002, 6.308, -6.232], [0.003, 3.76, -6.232], [0.001, 8.796, -6.233], [-2.515, 6.31, -6.228], [-1.258, 3.759, -5.345], [-1.258, 1.275, -5.34], [-1.255, 8.798, -5.338], [1.262, 3.759, -5.343], [1.26, 6.31, -5.342], [1.257, 1.275, -5.344], [-1.254, 6.309, -5.34], [1.26, 8.799, -5.341], [1.259, 5.034, -4.458], [-1.259, 5.033, -4.458], [3.777, 5.036, -4.454], [-3.776, 5.038, -4.455], [-1.259, 2.519, -4.444], [1.259, 7.554, -4.446], [1.259, 2.518, -4.446], [-1.259, 7.552, -4.445], [0.0, 0.0, -3.561], [0.0, 2.518, -3.561], [-2.518, 2.518, -3.561], [-2.518, 5.036, -3.561], [2.518, 2.518, -3.561], [2.518, 5.036, -3.561], [0.0, 5.036, -3.561], [0.0, 7.553, -3.561], [0.0, 1.259, -2.67], [0.0, 3.777, -2.67], [-2.518, 3.777, -2.67], [-2.518, 6.294, -2.67], [2.518, 3.777, -2.67], [2.518, 6.294, -2.67], [0.0, 6.294, -2.67], [0.0, 8.812, -2.67], [-3.777, 3.777, -1.78], [1.259, 1.259, -1.78], [-1.259, 1.259, -1.78], [-1.259, 3.777, -1.78], [-1.259, 6.294, -1.78], [3.777, 3.777, -1.78], [1.259, 3.777, -1.78], [1.259, 6.294, -1.78], [-3.777, 5.036, -0.89], [1.259, 2.518, -0.89], [-1.259, 2.518, -0.89], [-1.259, 5.036, -0.89], [-1.259, 7.553, -0.89], [3.777, 5.036, -0.89], [1.259, 5.036, -0.89], [1.259, 7.553, -0.89], [-2.518, 2.518, 0.0], [-2.518, 5.036, 0.0], [0.0, 0.0, 0.0], [0.0, 2.518, 0.0], [0.0, 5.036, 0.0], [0.0, 7.553, 0.0], [2.518, 2.518, 0.0], [2.518, 5.036, 0.0], [-2.518, 3.777, 0.89], [-2.518, 6.294, 0.89], [0.0, 1.259, 0.89], [0.0, 3.777, 0.89], [0.0, 6.294, 0.89], [0.0, 8.812, 0.89], [2.518, 3.777, 0.89], [2.518, 6.294, 0.89], [-1.259, 1.259, 1.78], [-1.259, 3.777, 1.78], [-3.777, 3.777, 1.78], [1.259, 1.259, 1.78], [1.259, 3.777, 1.78], [1.259, 6.294, 1.78], [-1.259, 6.294, 1.78], [3.777, 3.777, 1.78], [-1.259, 2.518, 2.67], [-1.259, 5.036, 2.67], [-3.777, 5.036, 2.67], [1.259, 2.518, 2.67], [1.259, 5.036, 2.67], [1.259, 7.553, 2.67], [-1.259, 7.553, 2.67], [3.777, 5.036, 2.67], [0.0, 0.0, 3.561], [0.0, 2.518, 3.561], [-2.518, 2.518, 3.561], [-2.518, 5.036, 3.561], [2.518, 2.518, 3.561], [2.518, 5.036, 3.561], [0.0, 5.036, 3.561], [0.0, 7.553, 3.561], [2.517, 3.777, 4.445], [-2.516, 3.777, 4.446], [2.516, 6.294, 4.446], [-2.516, 6.295, 4.446], [0.0, 1.259, 4.452], [0.002, 6.294, 4.457], [0.002, 8.812, 4.454], [0.001, 3.776, 4.454], [-3.763, 6.297, 5.34], [1.273, 3.777, 5.342], [3.762, 6.295, 5.341], [1.274, 6.295, 5.345], [-3.761, 3.777, 5.341], [-1.271, 3.777, 5.341], [3.763, 3.779, 5.341], [-1.272, 6.295, 5.342], [1.273, 5.035, 6.233], [-1.277, 2.519, 6.235], [-1.275, 5.036, 6.233], [1.274, 2.519, 6.233], [-3.764, 5.037, 6.23], [-1.276, 7.554, 6.233], [1.274, 7.555, 6.233], [3.764, 5.037, 6.234], [-0.0, 5.037, 7.068], [-0.001, 2.521, 7.069], [0.001, 0.003, 7.07], [-0.0, 7.555, 7.068], [-2.519, 7.557, 7.18], [2.518, 5.039, 7.177], [-2.521, 2.523, 7.182], [-2.52, 5.041, 7.177], [-0.002, 6.297, 7.923], [0.0, 8.814, 7.921], [-0.001, 1.262, 7.924], [-0.001, 3.779, 7.923], [-2.522, 6.298, 8.107], [2.514, 3.781, 8.106], [-2.521, 3.783, 8.108], [2.515, 6.297, 8.106], [-1.17, 3.779, 8.914], [1.166, 1.259, 8.918], [1.166, 3.779, 8.919], [-1.171, 8.818, 8.912], [-1.172, 6.295, 8.914], [-1.171, 1.26, 8.914], [1.167, 8.817, 8.918], [1.166, 6.3, 8.917], [0.809, 5.041, 9.727], [-0.81, 7.556, 9.717], [0.81, 7.559, 9.728], [0.807, 2.518, 9.725], [4.227, 5.04, 9.724], [-0.812, 5.038, 9.726], [-0.81, 2.519, 9.721], [-4.224, 5.038, 9.735], [3.798, 5.039, 10.73], [-1.245, 5.039, 10.731], [-1.239, 2.519, 10.728], [1.243, 5.042, 10.731], [-1.239, 7.556, 10.724], [1.237, 2.518, 10.731], [1.243, 7.558, 10.732], [-3.792, 5.037, 10.74], [-2.473, 7.386, 13.537], [-2.48, 2.358, 13.536], [3.433, 4.882, 14.794], [0.049, 3.259, 14.807], [0.05, 6.527, 14.816], [-3.309, 4.881, 14.802], [2.573, 2.378, 16.049], [-2.456, 2.372, 16.049], [1.592, 4.892, 17.244], [-1.472, 4.892, 17.248], [0.059, 8.399, 17.235], [0.058, 1.389, 17.231], [-2.457, 2.376, 18.538], [-2.46, 7.412, 18.538], [-3.428, 4.891, 19.794], [3.54, 4.892, 19.793], [0.058, 3.339, 19.794], [0.059, 6.441, 19.791], [-2.457, 7.406, 21.048], [-2.462, 2.373, 21.049], [1.591, 4.888, 22.359], [-1.467, 4.887, 22.353], [0.056, 8.394, 22.34], [0.055, 1.39, 22.34]]}}], "notes_on_the_results": {"notes": ["at hole barriers under 0.59 eV the Fermi level is inside r²SCAN's own valence band, whose holes may hold the barrier up", "the search could add or remove atoms at the chemical potentials given, as if from a reservoir, and the interface energy includes what that gained; had the two crystals been their only source, with pure elements left over, the same cells would give 2.18 J/m², or less if those elements reacted in turn"]}, "run_times": ["structure search with the learned potential PET-MAD, 2 runs (222 to 232 atoms): 968 to 1,016 s each on 16 vCPUs (Intel Xeon).", "r²SCAN relaxation in our DFT code, 2 runs (222 to 232 atoms): 275 to 369 s each on 16 vCPUs (Intel Xeon).", "r²SCAN single point in our DFT code, 2 runs (222 to 232 atoms): 758 to 793 s each on 16 vCPUs (AMD EPYC, Intel Xeon)."]}